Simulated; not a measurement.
{"formula": "ThNiSn", "space_group": "F-43m", "property": "surface energy and band edges", "of": {"face": "(1 1 0)", "termination": "ThNiSn, with ThNiSn at 2.32 Å beneath it as cut"}, "method": {"name": "r²SCAN on a slab, with HSE06 for the band edges that are marked so", "program": "dft", "known_error": "In our tests on ten faces, ionisation energies were on average 0.4 eV off in HSE06 and 0.8 in r²SCAN, and up to 1.1 and 1.7 too low (MgO), and seven faces' affinities 0.3 and 0.4 eV off on average, and up to 0.9 and 1.2; the surface energy is untested."}, "notes": ["The slab has no spin, so any moment that Ni would take up at the face is left out.", "The band edges given are the crystal's own.", "The surface stress is rough: in our test on one face of a metal, it went from 0.8 to 1.9 N/m with the mesh and the thickness.", "The cut breaks 13.1 Th–Sn (3.28 Å), 6.6 Ni–Sn (2.84 Å) and 6.6 Th–Ni (2.84 Å) bonds per nm², for the two new faces together.", "The slab is bare and stoichiometric. A learned potential (PET-OMat) chose its cut and starting positions, from which r²SCAN relaxed it, with its middle held. A reconstruction may have been missed.", "The remaining notes are on the crystal's structure and ground state.", "The ground state's two gaps alone don't show whether spin–orbit coupling has inverted the bands.", "In an intermetallic compound, boride, carbide or silicide of a transition metal, the gap in r²SCAN can be too wide as well as too narrow.", "With spin–orbit coupling a gap in r²SCAN is usually too narrow, unless the bands are inverted, so it needn't be nearer the real one than the gap without."], "caution": "Some of these results are doubtful; see the notes after them.", "values": {"surface_energy_J_per_m2": 1.47, "ionisation_energy_eV": 3.77, "electron_affinity_eV": 3.32, "ionisation_energy_hse06_eV": 3.9, "electron_affinity_hse06_eV": 3.33, "work_function_eV": 3.47, "gap_at_face_eV": 0.0, "tensile_surface_stress_averaged_over_directions_N_per_m": 1.5, "outer_atoms_move_out_from_slab_middle_A": {"Th": -0.04, "Ni": -0.29, "Sn": 0.05}}, "structure": {"cell": {"a": 6.561}, "sites": [["Th", "4a", 0, 0, 0], ["Ni", "4c", 0.25, 0.25, 0.25], ["Sn", "4b", 0.5, 0.5, 0.5]], "relaxed_in": "r²SCAN", "starting_structure": "a measured one from the Crystallography Open Database", "slab": {"atoms": 30, "thickness_A": 23.2, "surface_cell": {"a": 4.64, "b": 6.56, "gamma": 90.0}}}, "ground_state": {"method": "r²SCAN", "program": "dft", "energy_above_hull_meV_per_atom": 0, "magnetic_order": "none"}, "notes_on_the_results": {"notes": ["The face has states of its own at the Fermi level. Moments or a larger reconstruction could open a gap and lower the energy.", "HSE06 was run on a mesh that is coarse for a slab with no gap, so its band edges are less sure.", "The values leave out spin–orbit coupling, which takes the crystal's gap from 0.45 to 0.15 eV, and can move both band edges. If it inverts the bands, the real face may have states that cross the gap.", "The remaining notes are on the crystal's structure and ground state.", "Learned potentials relaxed some other structures of this formula and put them higher, and DFT didn't calculate them, so one may still be lower."]}, "run_times": {"this_property": ["The learned potential PET-OMat, first guess at the structure, which DFT may not use (3 atoms): 7 s on 4 vCPUs (Intel Xeon).", "The learned potential PET-OMat, screening and relaxations of candidate slabs, 3 runs (at most 128 atoms): from 22 s (1 face) to 72 s (8 faces) on 16 vCPUs, summing to 2.2 min.", "r²SCAN single point, 11 runs: from 18 s (12 atoms, 16 k-points, cell with vacuum) to 2.1 min (21 atoms, 49 k-points, cell with vacuum) on 4 vCPUs (Intel Xeon), summing to 13 min.", "r²SCAN single point, 4 runs (cell with vacuum): from 33 s (42 atoms, 25 k-points) to 73 s (21 atoms, 108 k-points) on 16 vCPUs, summing to 3.7 min.", "r²SCAN single point, 4 runs: from 10 s (3 atoms, 539 k-points) to 90 s (3 atoms, 3,024 k-points) on 4 vCPUs, summing to 2.2 min.", "r²SCAN single point (30 atoms, 25 k-points, cell with vacuum): 24 s on 16 vCPUs (Intel Xeon).", "r²SCAN relaxation in a fixed cell (15 atoms, 25 k-points, cell with vacuum, 5 steps): 49 s on 4 vCPUs (Intel Xeon Platinum 8259CL).", "r²SCAN relaxation in a fixed cell (30 atoms, 16 k-points, cell with vacuum, 5 steps): 40 s on 16 vCPUs (Intel Xeon).", "r²SCAN relaxation in a fixed cell, 6 runs (cell with vacuum): from 20 s (21 atoms, 20 k-points, 6 steps) to 63 s (30 atoms, 48 k-points, 4 steps) on 16 vCPUs, summing to 3.3 min.", "r²SCAN relaxation in a fixed cell (12 atoms, 25 k-points, cell with vacuum, 5 steps): 45 s on 4 vCPUs (Intel Xeon).", "r²SCAN single point with band energies, 4 runs (cell with vacuum): from 20 s (18 atoms, 49 k-points, bands at 12 k-points) to 96 s (30 atoms, 108 k-points, bands at 22 k-points) on 16 vCPUs, summing to 3.4 min.", "r²SCAN single point with band energies, 2 runs (3 atoms, bands at 1 k-point): 9 s (7×7×7 k-mesh) and 10 s (6×6×6 k-mesh) on 4 vCPUs (Intel Xeon).", "HSE06 single point, 5 runs: from 7 s (3 atoms, 6×6×6 k-mesh) to 1.7 min (30 atoms, 9 k-points, cell with vacuum) on 16 vCPUs (AMD EPYC), summing to 4.2 min.", "HSE06 single point with band energies (3 atoms, 6×6×6 k-mesh, bands at 1 k-point): 12 s on 16 vCPUs (AMD EPYC).", "Together these used 6.0 vCPU-hours.", "These runs were for 4 cuts of its faces together."]}}